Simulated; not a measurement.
{"formula": "La3CoGaS7", "space_group": "P6_3", "property": "magnetic ground state among collinear orders", "method": {"name": "r²SCAN", "program": "dft", "known_error": "On insulators without a U in our tests, it told rightly whether a magnet has a net moment or is an antiferromagnet in 124 of 135, missed measured ordered moments by 0.4 μB on average, and gave an order to 9 of 22 that really have none."}, "notes": ["The moments are spins alone, and a site's is that within a sphere whose radius is about 0.4 of its atom's shortest bond.", "A label such as S2 counts that element's sites, in the structure's order."], "caution": "Some of these results are doubtful; see the notes after them.", "structure": {"cell": {"a": 10.148, "c": 6.141}, "sites": [["La", "6c", 0.1465, 0.3743, 0], ["Co", "2a", 0, 0, 0.3003], ["Ga", "2b", "1/3", "2/3", 0.4214], ["S", "2b", "1/3", "2/3", 0.7859], ["S", "6c", 0.0906, 0.2264, 0.5636], ["S", "6c", 0.0969, 0.5761, 0.2762]], "relaxed_in": "r²SCAN", "starting_structure": "a measured one from the Crystallography Open Database"}, "values": {"magnetic_order": "antiferromagnetic", "kind_of_order_is_decided_in_this_method": false, "net_moment_μB_per_formula_unit": 0.0, "site_moments_μB": {"Co": [2.46, -2.46], "S2": [0.1, -0.1]}, "list_of_orders": [{"order": "spins opposed in all of the Co–Co pairs at 3.07 Å and none at 10.15 Å", "energy_meV_per_magnetic_atom": -3.1}, {"order": "spins opposed in all of the Co–Co pairs at 3.07 Å and 2/3 at 10.15 Å", "energy_meV_per_magnetic_atom": -3.0}, {"order": "spins opposed in half of the Co–Co pairs at 3.07 Å and none at 10.15 Å", "energy_meV_per_magnetic_atom": -2.7}, {"order": "the ground state's order (spins opposed in none of the Co–Co pairs at 3.07 Å and 2/3 at 10.15 Å)", "energy_meV_per_magnetic_atom": -0.7}, {"order": "parallel spins", "energy_meV_per_magnetic_atom": 0}]}, "ground_state": {"method": "r²SCAN", "program": "dft", "energy_above_hull_meV_per_atom": 4}, "notes_on_the_results": {"notes": ["Its opposed spins lie so far apart that its lead over parallel ones probably comes from another filling of the orbitals, and not from their coupling, so the kind of order isn't decided.", "By their coarse meshes of k-points, the list's energies can be several meV off.", "Spins are parallel out to 9.21 Å, and opposed in 2/3 of the Co–Co pairs at 10.15 Å and in 2/3 at 10.60 Å. The spins form alternating (100) layers, 8.8 Å apart.", "This is the lowest state found from 16 collinear starts. The list's distances and energies, per Co, are from rougher runs with fewer k-points, on one structure close to the final one. With the two compared states relaxed and with the full k-points, this state lies 15.2 meV per Co below parallel spins. The order that is lowest in the list ends 12.9 meV per Co above this one.", "In its magnetic order, a distortion shifts atoms by up to 0.02 Å, which is averaged out in the structure that is given. Before that averaging, Co has 6 S at 2.47 to 2.58 Å.", "Without a U, the gap in r²SCAN of a compound with moments on an open d shell can be several times too narrow."]}}